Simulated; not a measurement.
{"step": "CH3CHCH2* → CH3CHCH* + H*", "face": "Rh(100)", "about": "Part of a network of reactions for the thermal atomic layer deposition of Rh on itself. The slab was cut from the crystal at rev-vdW-DF2's lattice (a = 3.811 Å), and is 7.6 Å thick, with its lowest 60% of atoms held. In rev-vdW-DF2 its surface energy is 14% above that of the lowest face that was tried, (111). In rev-vdW-DF2's tests of this slab with Cl, CO and an adatom, a finer k-mesh than the energies' moved an energy of adsorption by up to 0.01 eV (0.6%), a wider cell (where the site was the same) by 0.007 eV (0.4%), and more held layers by 0.02 eV (1.1%), where the percentages are of those energies' mean size.", "method": "Plane-wave PAW DFT in our DFT code. rev-vdW-DF2 made the structures and vibrations, from starts that learned potentials proposed, and r²SCAN+rVV10, optB88-vdW and RPBE are single points on those structures. optB88-vdW is close kin to rev-vdW-DF2, so their agreement shows little, and RPBE has no dispersion, so it binds large fragments too weakly. A star marks what is adsorbed. Each fragment is alone in its cell on a clean face, where a film that grows is crowded and rough. Energies are electronic, with no zero-point energy unless they say so. The slab is Rh80, with its lowest 48 atoms held, in a cell of 1.16 nm² by 25 Å, with a dipole correction. Its k-mesh is 2×2 shifted for structures and 3×3 for energies, which are extrapolated from a Gaussian smearing of 0.2 eV. Each energy had a search for lower electronic states. rev-vdW-DF2's also tested for a magnet, and the other methods have spin only where it found one. Wavenumbers are with the slab held still, so by the reduced mass the stretch of a bond to one of its atoms is too low, by up to about half where that atom is much the lighter. Reactants and products are each at their lowest found, and apart, from runs that aren't among those timed here. Free molecules and solids were relaxed in rev-vdW-DF2 too, in cells and meshes of their own, and each method has one cutoff for them and the slab. Atoms count as bonded within 1.22 times the sum of their covalent radii plus 0.1 Å, and hollows of different stacking aren't told apart.", "search": "The learned potential PET-MAD began 18 scans and 40 guesses with the bonds half made, and refined the lowest, which it also tried at 24 other places. Another learned potential climbed from 32 copies of the lowest tops. DFT tried 3 of the lowest paths, and a lower one may exist. Moves between sites and conformers are taken to be faster than the step. One calculator jumped between all these structures, which is the likely cause of any warning on its trajectory's energy.", "known_errors": ["Against 15 barriers of small molecules on Ru, Rh, Ir and NiAl, derived from measurements (three are those of functionals that match molecular beams, one of them RPBE), the mean absolute error was 0.41 eV (46% of the mean size) in rev-vdW-DF2, 0.50 (55%) in r²SCAN+rVV10, 0.35 (39%) in optB88-vdW and 0.16 (18%) in RPBE. On average rev-vdW-DF2 put the 7 from the gas 0.56 eV (77%) too low, the 5 splittings on the surface 0.29 eV (31%) too low and the 3 recombinations 0.28 eV (22%) too high. In rev-vdW-DF2, 29 differences between them of over 0.2 eV (0.87 on average) were 58% off, and 86% had the right sign. So rev-vdW-DF2 missed our pass mark (0.2 eV and 25%, with differences under 50% off and 85% right in sign). RPBE met it. Trends between faces are barely tested. No measured case had a halogen, a precursor or a large ligand, or was on Mo or a silicide.", "A random 162 steps were searched again on PET-MAD alone, about three times as hard and from another seed. In rev-vdW-DF2 its top was over 0.1 eV lower (about 14% of a typical barrier) in 24, and that much higher in 11. Only 10 of the lower ones were converged saddles that lead to the products, and those were at most 0.5 eV lower.", "As a test of the program alone, VASP made r²SCAN+rVV10 single points on the same structures for 1099 steps of smaller fragments without spin. Its barriers differed from our DFT code's by a mean 0.004 eV (0.6% of their mean size), and by at most 0.03."], "outcome": "The top is a saddle that was converged on DFT's forces, with a negative curvature along its mode. DFT relaxations from its two sides gave the structures before and after it. Those could stop at 0.05 eV/Å, so either may be a shelf and no true minimum.", "top_above_the_reactants_eV": {"rev-vdW-DF2": 0.35, "r²SCAN+rVV10": 0.29, "optB88-vdW": 0.47, "RPBE": 0.44, "range": "0.18 eV, 46% of their mean size (0.18 eV without RPBE)"}, "top_above_the_free_molecule_eV": {"rev-vdW-DF2": -1.08, "r²SCAN+rVV10": -1.42, "optB88-vdW": -0.94, "RPBE": 0.04, "range": "1.46 eV, 168% of their mean size (0.48 eV without RPBE)", "signs": "differ, but only by RPBE's"}, "reaction_energy_eV": {"rev-vdW-DF2": -0.18, "r²SCAN+rVV10": -0.27, "optB88-vdW": -0.05, "RPBE": -0.05, "range": "0.22 eV, 160% of their mean size (0.22 eV without RPBE)", "signs": "agree"}, "rates": {"about": "By transition-state theory, at kT/h over the highest in free energy of the top and the two sides, with no tunnelling, diffusion or count of equivalent paths. Where two fragments meet, a constant is per site, and is to be multiplied by both coverages. The adsorbate's atoms vibrate harmonically on a rigid slab, with imaginary modes and those under 50 cm⁻¹ raised to that, which understates the entropy of what is loosely bound.", "°C": [200, 300, 400], "forward": {"rev-vdW-DF2_zero_point_change_to_the_top_eV": -0.16, "rev-vdW-DF2_prefactor_over_the_top_at_300_°C_per_s": "4.2e+12", "log10_rate_constant_per_s": {"rev-vdW-DF2": [10.5, 10.9, 11.2], "r²SCAN+rVV10": [11.2, 11.5, 11.7], "optB88-vdW": [9.2, 9.9, 10.3], "RPBE": [9.5, 10.1, 10.5], "range": [2.0, 1.6, 1.4], "range_without_RPBE": [2.0, 1.6, 1.4]}}, "backward": {"rev-vdW-DF2_zero_point_change_to_the_top_eV": 0.02, "rev-vdW-DF2_prefactor_over_the_top_at_300_°C_per_s": "1.3e+13", "log10_rate_constant_per_s": {"rev-vdW-DF2": [7.2, 8.2, 9.0], "r²SCAN+rVV10": [6.9, 8.0, 8.8], "optB88-vdW": [7.2, 8.3, 9.0], "RPBE": [7.6, 8.6, 9.3], "range": [0.7, 0.6, 0.5], "range_without_RPBE": [0.3, 0.3, 0.2]}}, "from_the_gas": {"about": "Of an ideal gas that is trapped at every collision, and then either leaves or takes this step, on 15 sites a nm².", "collisions_per_site_and_s_at_10_Pa": [12000.0, 11000.0, 10000.0], "log10_chance_per_collision": {"rev-vdW-DF2": [0.0, 0.0, 0.0], "r²SCAN+rVV10": [0.0, 0.0, 0.0], "optB88-vdW": [0.0, 0.0, 0.0], "RPBE": [-3.5, -3.5, -3.6], "range": [3.5, 3.5, 3.6], "range_without_RPBE": [0.0, 0.0, 0.0]}}}, "in_rev-vdW-DF2": {"apart": {"CH3CHCH2*": "C to 1 Rh (×2)", "CH3CHCH*": "C to 2 Rh (×2); H to 1 Rh", "H*": "H to 2 Rh"}, "along_the_path": {"before": {"eV_against_the_top_on_the_structures_mesh": -0.32, "parting_C1–H3_Å": 1.13, "bonded": "C to 2 Rh; H to 1 Rh; C to 1 Rh"}, "top": {"eV_against_the_top_on_the_structures_mesh": 0.0, "parting_C1–H3_Å": 1.56, "bonded": "C to 2 Rh (×2); H to 1 Rh (×2)"}, "after": {"eV_against_the_top_on_the_structures_mesh": -0.41, "parting_C1–H3_Å": 2.97, "bonded": "C to 2 Rh (×2); H to 2 Rh; H to 1 Rh"}}, "at_the_top": {"bonds_to_the_slab_Å": {"C1–Rh(s)": [2.07, 2.1], "H3–Rh(s)": [1.66], "C4–Rh(s)": [2.17, 2.44], "H5–Rh(s)": [1.93]}, "own_bonds_Å": {"C1–H2": 1.1, "C1–C4": 1.44, "C4–H5": 1.15, "C4–C6": 1.51, "C6–H7": 1.1, "C6–H8": 1.1, "C6–H9": 1.1}, "bader_charge_e": -0.2, "bader_charges_e": {"C1": -0.22, "H2": 0.07, "H3": -0.01, "C4": -0.13, "H5": 0.01, "C6": 0.04, "H7": 0.01, "H8": 0.02, "H9": 0.02}, "work_function_eV": {"clean": 5.37, "with_it": 4.84}, "d_band_centre_of_the_bonded_atoms_when_clean_eV": -1.69, "largest_move_of_a_slab_atom_Å": 0.14, "wavenumbers_cm-1": "855i 75 124 154 192 252 343 367 521 586 814 876 962 996 1051 1085 1168 1300 1351 1416 1425 1701 2353 2918 2981 2997 3012", "structure_Å": "C1 0.00 0.00 1.66; H2 0.80 -0.10 2.40; H3 -0.85 -1.30 1.46; C4 -1.00 1.00 1.87; H5 -2.08 0.61 1.74; C6 -0.90 1.99 3.01; H7 -1.32 1.55 3.94; H8 -1.47 2.91 2.79; H9 0.14 2.27 3.20; Rh(s) 0.20 1.41 0.12; Rh(s) 0.15 -1.39 0.14; Rh(s) -2.58 1.38 0.05"}}, "notes": ["No barrier was sought between the gas and its adsorbed state."], "run_times": ["a search for a fragment's poses with the learned potential PET-MAD (89 atoms): 952 s on 16 vCPUs (Intel Xeon).", "a search for a step's saddles with the learned potential PET-MAD (89 atoms): 624 s on 16 vCPUs (AMD EPYC).", "rev-vdW-DF2 search for a saddle and its ends in our DFT code, with the learned potential PET-MAD choosing the steps (89 atoms): 1,851 s on 16 vCPUs (Intel Xeon).", "rev-vdW-DF2 relaxation of a slab in our DFT code (80 atoms): 67 s on 16 vCPUs (Intel Xeon).", "rev-vdW-DF2 single point on a slab in our DFT code, with a search for lower electronic states, 3 runs (80 to 89 atoms): 36 to 750 s each on 16 vCPUs (AMD EPYC, Intel Xeon).", "r²SCAN+rVV10 single point on a slab in our DFT code, with a search for lower electronic states, 2 runs (80 to 89 atoms): 157 to 319 s each on 16 vCPUs (AMD EPYC, Intel Xeon).", "optB88-vdW single point on a slab in our DFT code, with a search for lower electronic states, 2 runs (80 to 89 atoms): 85 to 129 s each on 16 vCPUs (AMD EPYC, Intel Xeon).", "RPBE single point on a slab in our DFT code, with a search for lower electronic states, 2 runs (80 to 89 atoms): 64 to 153 s each on 16 vCPUs (AMD EPYC, Intel Xeon).", "searches for saddles and their ends with a learned potential, and not DFT (89 atoms): 17 s on one shared H100.", "rev-vdW-DF2 force constants of an adsorbate by finite differences in our DFT code, 2 runs (89 atoms): 575 to 878 s each on 16 vCPUs (AMD EPYC, Intel Xeon)."]}